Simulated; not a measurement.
{"formula": "Ni2PtAl", "space_group": "I-4m2", "property": "relaxed structure and formation energy", "method": {"name": "r²SCAN", "program": "dft", "known_error": "On magnetic metals in our tests, it missed measured formation enthalpies by 0.08 eV per atom and volumes by 2% on average. Its competing phases and elements may have used any of our builds. Put on one zero, their energies agreed within 0.13 meV per atom in nine of ten, but about one magnetic run in fifty ended in another state."}, "notes": ["A learned potential took the relaxation's first steps, and DFT finished it. No distortion of lower symmetry was looked for, except any that an order of spins or orbitals brings, so the crystal may be unstable against one.", "The values with spin–orbit coupling rest on a further run, with no atom moved and the spins started along c. All the others leave it out.", "The hull is built from a list of measured and predicted phases of these elements, in the same method. Most of those were relaxed by a learned potential and then loosely by DFT, which in a few left the potential's cell as it was.", "In our tests the cohesive energies of 22 transition metals missed by 0.4 eV per atom on average, and a compound carries its elements' errors in proportion.", "The states at the Fermi level are averaged over about 0.1 eV.", "A label such as Ni1 counts that element's sites, in the structure's order.", "The formation energy is relative to ferromagnetic fcc Ni, fcc Pt and fcc Al.", "r²SCAN can give a metal moments that are too large, or that the real one lacks, and can choose the wrong order."], "values": {"formation_energy_eV_per_atom": -0.545, "energy_above_hull_meV_per_atom": 47, "cohesive_energy_eV_per_atom": 5.19, "band_gap_eV": 0.0, "states_at_fermi_level_per_eV_per_atom": 1.16, "unenhanced_sommerfeld_coefficient_mJ_per_K2_per_mol_of_atoms": 2.74, "density_g_per_cm3": 11.36, "volume_Å3_per_atom": 12.4, "magnetic_order": "ferromagnetic", "kind_of_order_is_decided_in_this_method": true, "net_moment_μB_per_formula_unit": 0.96, "formation_energy_with_spin_orbit_eV_per_atom": -0.539, "band_gap_with_spin_orbit_eV": 0.0, "states_at_fermi_level_with_spin_orbit_per_eV_per_atom": 1.09, "dimensions_of_bonding": 3, "is_polar": false, "nearest_neighbours_Å": {"Ni–Al": 2.58, "Ni–Ni": 2.58, "Ni–Pt": 2.58}, "neighbours": {"Ni1": "4 Ni at 2.58 Å, 4 Al at 2.58 Å and 4 Pt at 2.65 Å [cuboctahedron]", "Ni2": "4 Ni at 2.58 Å, 4 Pt at 2.58 Å and 4 Al at 2.65 Å [cuboctahedron]", "Pt": "8 Ni (4 at 2.58 and 4 at 2.65 Å) and 4 Al at 2.58 Å [cuboctahedron]", "Al": "8 Ni (4 at 2.58 and 4 at 2.65 Å) and 4 Pt at 2.58 Å [cuboctahedron]"}, "shortest_distances_of_other_pairs_Å": {"Pt–Pt": 3.74, "Al–Al": 3.74}, "lowest_mixture_of_other_formulas": [{"formula": "Ni5PtAl2", "space_group": "Pbam", "share_of_atoms": 0.667, "formation_energy_eV_per_atom": -0.5, "structure_is_from": "Alexandria"}, {"formula": "Pt2NiAl", "space_group": "P4/mmm", "share_of_atoms": 0.333, "formation_energy_eV_per_atom": -0.711, "structure_is_from": "Alexandria"}], "energy_above_that_mixture_meV_per_atom": 25}, "structure": {"cell": {"a": 3.744, "c": 7.078}, "sites": [["Ni", "2a", 0, 0, 0], ["Ni", "2c", 0, 0.5, 0.25], ["Pt", "2b", 0, 0, 0.5], ["Al", "2d", 0, 0.5, 0.75]], "relaxed_in": "r²SCAN", "before_relaxation": {"source": "a calculated one from the Alexandria database", "space_group": "I-4m2", "cell": {"a": 3.782, "c": 7.123}, "sites": [["Ni", "2a", 0, 0, 0], ["Ni", "2c", 0, 0.5, 0.25], ["Pt", "2b", 0, 0, 0.5], ["Al", "2d", 0, 0.5, 0.75]]}}, "notes_on_the_results": {"notes": ["The crystal lies 47 meV per atom above another structure of this formula, one built by analogy with a form of Ni₂PtGa, in space group P4/mmm. That structure has a formation energy of −0.592 eV per atom and 12.3 Å³ per atom, and is listed with 4 atoms in its primitive cell. On its own mesh of k-points, that structure's gap is zero in r²SCAN."]}, "run_times": {"relaxation_and_ground_state": ["The learned potential PET-OMat, first guess at the structure, which DFT may not use (4 atoms): 8 s on 4 vCPUs (Intel Xeon).", "r²SCAN single point, 7 runs: from 5 s (4 atoms, 800 k-points, light settings) to 59 s (16 atoms, 200 k-points, spin-polarised, light settings) on 4 vCPUs, summing to 2.3 min.", "r²SCAN single point, 7 runs (spin-polarised): from 10 s (8 atoms, 500 k-points, light settings) to 95 s (16 atoms, 200 k-points, light settings) on 16 vCPUs, summing to 4.4 min.", "r²SCAN relaxation (4 atoms, 800 k-points, spin-polarised, 5 steps): 17 s on 4 vCPUs (AMD EPYC).", "r²SCAN relaxation, 4 runs (spin-polarised): from 16 s (8 atoms, 400 k-points, 5 steps) to 22 s (4 atoms, 4,500 k-points, 4 steps) on 16 vCPUs (AMD EPYC), summing to 78 s.", "r²SCAN single point (4 atoms, 800 k-points, spin-polarised, light settings): 21 s on 4 vCPUs (AMD EPYC).", "r²SCAN single point (16 atoms, 200 k-points, spin-polarised, light settings): 4.1 min on 16 vCPUs (Intel Xeon).", "r²SCAN single point with band energies (4 atoms, 4,800 k-points, bands at 392 k-points, spin-polarised): 13 s on 16 vCPUs (AMD EPYC).", "r²SCAN single point with density of states (4 atoms, 15×15×15 k-mesh, spin-polarised): 8 s on 16 vCPUs (AMD EPYC).", "r²SCAN+SOC single point with density of states (4 atoms, 15×15×15 k-mesh): 19 s on 16 vCPUs (AMD EPYC).", "Together these used 3.0 vCPU-hours."]}}